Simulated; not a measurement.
{"formula": "WO2F2", "space_group": "Cmcm", "property": "relaxed structure and formation energy", "method": {"name": "r²SCAN+rVV10", "program": "our DFT code", "known_error": "On layered crystals in our tests, it missed measured formation enthalpies by 0.08 eV per atom and volumes by 1.9% on average; but in 131 F-rich crystals, r²SCAN+rVV10, mostly without a U, made every volume smaller than the measured one, by 6% on average. Its competing phases and elements may have used any of our builds. Put on one zero, their energies agreed within 0.13 meV per atom in nine of ten, but about one magnetic run in fifty ended in another state."}, "notes": ["A learned potential took the relaxation's first steps, and DFT finished it. No distortion of lower symmetry was looked for, except any that an order of spins or orbitals brings, so the crystal may be unstable against one.", "The values with spin–orbit coupling rest on a further run, with no atom moved. All the others leave it out. In our tests on six compounds, our DFT code and VASP differed by 0.01 eV per atom on average in the coupling's effect on the formation energy.", "The hull is built from a list of measured and predicted phases of these elements, in the same method. Most of those were relaxed by a learned potential and then loosely by DFT, which in a few left the potential's cell as it was.", "In our tests the cohesive energies of 22 transition metals missed by 0.4 eV per atom on average, and a compound carries its elements' errors in proportion.", "The formation energy is relative to bcc W, O₂ molecules and F₂ molecules.", "The relaxed crystal is itself among the listed phases, one from the Materials Project.", "In a wide-gap oxide of Ti, V, Nb, Ta, Mo or W, the gap in r²SCAN+rVV10 is typically 0 to 15% below the measured edge of absorption, by our tests.", "With spin–orbit coupling a gap in r²SCAN+rVV10 is usually too narrow, so it needn't be nearer the real one than the gap without."], "values": {"formation_energy_eV_per_atom": -2.641, "energy_above_hull_meV_per_atom": 0, "cohesive_energy_eV_per_atom": 5.81, "band_gap_eV": 3.24, "gap_is_direct": false, "least_direct_gap_eV": 4.49, "density_g_per_cm3": 6.78, "volume_Å3_per_atom": 12.44, "magnetic_order": "none", "formation_energy_with_spin_orbit_eV_per_atom": -2.628, "band_gap_with_spin_orbit_eV": 3.03, "least_direct_gap_with_spin_orbit_eV": 4.25, "dimensions_of_bonding": 2, "is_polar": false, "nearest_neighbours_Å": {"W–O": 1.75, "W–F": 1.86}, "neighbours": {"W": "4 O (2 at 1.75 and 2 at 2.12 Å) and 2 F at 1.86 Å [WO₄F₂ octahedron, uneven bonds, angles 80 to 101°]", "O": "2 W at 1.75 and 2.12 Å (170° apart)", "F": "1 W at 1.86 Å"}, "shortest_distances_of_other_pairs_Å": {"W–W": 3.86}, "lowest_mixture_of_other_formulas": [{"formula": "WOF4", "space_group": "I4", "share_of_atoms": 0.6, "formation_energy_eV_per_atom": -2.814, "structure_is_from": "the Materials Project"}, {"formula": "WO3", "space_group": "P-1", "share_of_atoms": 0.4, "formation_energy_eV_per_atom": -2.332, "structure_is_from": "the Materials Project"}], "energy_above_that_mixture_meV_per_atom": -19}, "structure": {"cell": {"a": 5.44, "b": 5.481, "c": 8.343}, "sites": [["W", "4c", 0, 0.1834, 0.25], ["O", "8g", 0.2485, 0.9797, 0.25], ["F", "8f", 0, 0.2532, 0.0323]], "relaxed_in": "r²SCAN+rVV10", "before_relaxation": {"source": "a calculated one from the Materials Project", "space_group": "Cmcm", "cell": {"a": 5.462, "b": 5.485, "c": 8.578}, "sites": [["W", "4c", 0, 0.1833, 0.25], ["O", "8g", 0.2481, 0.9768, 0.25], ["F", "8f", 0, 0.2514, 0.0364]]}}, "notes_on_the_results": {"notes": ["Through its 4 O and 2 F, W shares corners with 4 W (W–O–W 170°).", "The strongest bonds, judged by their lengths, form layers, and the shortest contact between those is F–F at 2.76 Å.", "An estimate puts this formula's other structure higher. It rests on a stored DFT result in our DFT code's r²SCAN+rVV10. The nearest is in space group Pmc2_1, and is estimated to lie about 60 meV per atom higher.", "No moments survive from a start with parallel spins.", "The band gap is indirect, from the zone-boundary point k = (0, 1, 0) to a point near k = (0.14, 0, 0). The least direct gap lies at a point near k = (0.2, 0, 0). Here k is in the reciprocal axes of the conventional cell."]}, "run_times": {"relaxation_and_ground_state": ["The learned potential PET-MAD, first guess at the structure, which DFT may not use (10 atoms): 20 s on 4 vCPUs (AMD EPYC).", "Our DFT code, r²SCAN+rVV10 single point, 2 runs (10 atoms): 5 s (48 k-points) and 9 s (72 k-points, spin-polarised) on 4 vCPUs (AMD EPYC).", "Our DFT code, r²SCAN+rVV10 relaxation, 2 runs (10 atoms, 72 k-points): 7 s (2 steps) and 13 s (9 steps) on 4 vCPUs (AMD EPYC).", "Our DFT code, r²SCAN+rVV10 relaxation (10 atoms, 300 k-points, 2 steps): 4 s on 16 vCPUs (AMD EPYC).", "Our DFT code, r²SCAN+rVV10 single point with band energies, 2 runs (10 atoms, 72 k-points): 6 s (bands at 18 k-points) and 8 s (bands at 103 k-points) on 4 vCPUs (AMD EPYC).", "Our DFT code, r²SCAN+rVV10+SOC single point with band energies, 2 runs (10 atoms, 48 k-points): 5 s (bands at 13 k-points) and 8 s (with a search for the band edges over many further k-points) on 16 vCPUs (AMD EPYC).", "Together these used 9.1 vCPU-minutes."]}}